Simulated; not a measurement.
{"formula": "BaPdGaAl", "space_group": "R3m", "property": "orbital make-up of the electronic states", "method": {"name": "r²SCAN, with Löwdin's projections of the states", "program": "our DFT code", "known_error": "In our tests on 61 crystals, our DFT code and VASP agreed within 0.05 eV on a centre and 1 point on a share nine times in ten, but another choice of orbitals often changes a share by 10 to 60% of itself, and typically moves a centre by 0.1 eV, or by 0.3 for an early metal's d and 0.7 for a metal's p."}, "notes": ["Our DFT code projects the states on free atoms' orbitals, made orthogonal by Löwdin's method, and our own script averages over energy, so counts and shares are approximate.", "A shell's centre is the mean energy of the middle 80% of its filled states, over all its element's atoms, and its marks are the means around their 10% and 90% points. Its count includes its share of the bonds, so a formally empty shell has one too.", "Energies are from the Fermi level, and states are counted down to −12 eV, or −17 for Ba 5p, Ga 4s, Ga 4p and Al 3p. A shell may have gaps between its marks, so its centre is a mean and needn't be a level. Weight in a distant band can pull a mark far out, and the centre too.", "Densities of states are of both spins, and are converged to about 5%, except beside narrow peaks and in dips. Those at the Fermi level are averaged over about 0.1 eV, so beside a steep edge they take in its tail.", "The rest of the states lies in shells that aren't named, such as most elements' outer s, or in no orbital, as between the atoms. Most metals' empty p shells aren't projected on, so their neighbours' counts and shares take in part of that weight.", "The empty d shell of Ba is projected on for the shares, and not for the counts.", "The d shell of Ba is wide enough to take in part of the neighbours' states, so its weight at the Fermi level can be too high.", "These states are calculated without spin–orbit coupling, which would split Ba 5p."], "caution": "The crystal's structure or ground state is in some doubt; see the notes after the results.", "structure": {"cell": {"a": 4.352, "c": 18.241}, "sites": [["Ba", "3a", 0, 0, 0], ["Pd", "3a", 0, 0, 0.4964], ["Ga", "3a", 0, 0, 0.1979], ["Al", "3a", 0, 0, 0.8059]], "relaxed_in": "r²SCAN", "starting_structure": "a calculated one from the Alexandria database"}, "values": {"filled_shells": {"Ba 5p": {"electrons_per_atom": 5.9, "centre_eV": -13.94, "lower_mark_eV": -14.2, "upper_mark_eV": -13.7}, "Pd 4d": {"electrons_per_atom": 9.3, "centre_eV": -3.46, "lower_mark_eV": -5.0, "upper_mark_eV": -2.3}, "Ga 4s": {"electrons_per_atom": 1.2, "centre_eV": -6.35, "lower_mark_eV": -8.6, "upper_mark_eV": -1.7}, "Ga 4p": {"electrons_per_atom": 2.5, "centre_eV": -2.53, "lower_mark_eV": -6.6, "upper_mark_eV": -0.3}, "Al 3p": {"electrons_per_atom": 2.3, "centre_eV": -2.78, "lower_mark_eV": -7.9, "upper_mark_eV": -0.4}}, "states_at_the_fermi_level_per_eV_per_atom": 0.61, "mean_states_per_eV_per_atom_in_ranges_from_the_fermi_level": {"−1.5 to 0 eV": 0.49, "−0.3 to 0 eV": 0.6, "0 to 0.3 eV": 0.58, "0 to 1.5 eV": 0.52}, "shares_at_the_fermi_level_percent": {"Ba 5d": 34, "Ga 4p": 23, "Al 3p": 22, "Pd 4d": 9, "Ga 4s": 2, "the rest": 10}, "states_at_the_fermi_level_per_eV_per_atom_of_its_element": {"Ba 5d": 0.83, "Pd 4d": 0.23, "Ga 4s": 0.042, "Ga 4p": 0.57, "Al 3p": 0.52}}, "ground_state": {"method": "r²SCAN", "program": "our DFT code", "energy_above_hull_meV_per_atom": 93, "magnetic_order": "ferromagnetic", "kind_of_order_is_decided_in_this_method": false}, "notes_on_the_results": {"notes": ["Within 1.5 eV of the Fermi level the density of states, per eV and atom and averaged over about 0.1 eV, is highest (0.70) at +0.45 eV. Within 1.5 eV of the Fermi level it is lowest (0.31) at −1.20 eV.", "The remaining notes are on the crystal's structure and ground state.", "The magnetic order is undecided, since a rougher run with opposed spins, which are slight within the atomic spheres, ended near or below parallel spins and wasn't followed up. DFT often gives a metal weak moments that the real one lacks, so this one's may not be real."]}, "run_times": {"this_property": ["Our DFT code, r²SCAN single point with density of states, 4 runs (4 atoms, 18×18×18 k-mesh for the density of states, spin-polarised): from 76 s (10×10×10 k-mesh) to 1.9 min (15×15×15 k-mesh) on 16 vCPUs (Intel Xeon), summing to 6.3 min.", "Of these, the runs added for the analysis of the shells (methods run: r²SCAN) used 50 vCPU-minutes.", "Of these, the runs added for the analysis of the Fermi level (methods run: r²SCAN) used 51 vCPU-minutes.", "A calculation may also rest on runs that weren't added for it."]}}